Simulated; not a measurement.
{"formula": "SrTiTaIr2", "space_group": "I-4m2", "property": "orbital make-up of the electronic states", "method": {"name": "r²SCAN, with Löwdin's projections of the states", "program": "our DFT code", "known_error": "In our tests on 61 crystals, our DFT code and VASP agreed within 0.05 eV on a centre and 1 point on a share nine times in ten, but another choice of orbitals often changes a share by 10 to 60% of itself, and typically moves a centre by 0.1 eV, or by 0.3 for an early metal's d and 0.7 for a metal's p."}, "notes": ["Our DFT code projects the states on free atoms' orbitals, made orthogonal by Löwdin's method, and our own script averages over energy, so counts and shares are approximate.", "A shell's centre is the mean energy of the middle 80% of its filled states, over all its element's atoms, and its marks are the means around their 10% and 90% points. Its count includes its share of the bonds, so a formally empty shell has one too.", "Energies are from the Fermi level, and states are counted down to −12 eV, or −17 for Ti 3d and Ta 5d. A shell may have gaps between its marks, so its centre is a mean and needn't be a level. Weight in a distant band can pull a mark far out, and the centre too.", "Densities of states are of both spins, and are converged to about 5%, except beside narrow peaks and in dips. Those at the Fermi level are averaged over about 0.1 eV, so beside a steep edge they take in its tail.", "The rest of the states lies in shells that aren't named, such as most elements' outer s, or in no orbital, as between the atoms. Most metals' empty p shells aren't projected on, so their neighbours' counts and shares take in part of that weight.", "The empty d shell of Sr is projected on for the shares, and not for the counts.", "The d shell of Sr is wide enough to take in part of the neighbours' states, so its weight at the Fermi level can be too high.", "These states are calculated without spin–orbit coupling, which would split Ir 5d and Ta 5d."], "values": {"filled_shells": {"Ti 3d": {"electrons_per_atom": 2.9, "centre_eV": -2.21, "lower_mark_eV": -4.2, "upper_mark_eV": -0.2}, "Ta 5d": {"electrons_per_atom": 4.0, "centre_eV": -2.65, "lower_mark_eV": -4.4, "upper_mark_eV": -0.3}, "Ir 5d": {"electrons_per_atom": 8.0, "centre_eV": -3.32, "lower_mark_eV": -4.3, "upper_mark_eV": -1.9}}, "states_at_the_fermi_level_per_eV_per_atom": 0.69, "mean_states_per_eV_per_atom_in_ranges_from_the_fermi_level": {"−1.5 to 0 eV": 0.62, "−0.3 to 0 eV": 0.81, "0 to 0.3 eV": 0.46, "0 to 1.5 eV": 0.74}, "shares_at_the_fermi_level_percent": {"Ti 3d": 31, "Ta 5d": 27, "Sr 4d": 13, "Ir 5d": 13, "the rest": 15}, "states_at_the_fermi_level_per_eV_per_atom_of_its_element": {"Sr 4d": 0.46, "Ti 3d": 1.07, "Ta 5d": 0.95, "Ir 5d": 0.22}}, "structure": {"cell": {"a": 4.4, "c": 10.704}, "sites": [["Sr", "2a", 0, 0, 0], ["Ti", "2c", 0, 0.5, 0.25], ["Ta", "2d", 0, 0.5, 0.75], ["Ir", "4e", 0, 0, 0.3754]], "relaxed_in": "r²SCAN", "starting_structure": "a calculated one from the Alexandria database"}, "ground_state": {"method": "r²SCAN", "program": "our DFT code", "energy_above_hull_meV_per_atom": 20, "magnetic_order": "none"}, "notes_on_the_results": {"notes": ["Within 1.5 eV of the Fermi level the density of states, per eV and atom and averaged over about 0.1 eV, is highest (1.76) at the upper end of that range. Within 1.5 eV of the Fermi level it is lowest (0.36) at +0.25 eV."]}, "run_times": {"this_property": ["Our DFT code, r²SCAN single point with density of states, 2 runs (5 atoms, 9×9×9 k-mesh, 16×16×16 k-mesh for the density of states): 47 to 50 s each on 4 vCPUs (AMD EPYC).", "Of these, the runs added for the analysis of the shells (methods run: r²SCAN) used 3.1 vCPU-minutes.", "Of these, the runs added for the analysis of the Fermi level (methods run: r²SCAN) used 3.3 vCPU-minutes.", "A calculation may also rest on runs that weren't added for it."]}}